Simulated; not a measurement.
{"formula": "ThAgPO", "space_group": "P4/nmm", "property": "spin–orbit splittings at the band edges", "method": {"name": "r²SCAN with spin–orbit coupling", "program": "dft", "known_error": "In our tests on 11 semiconductors with no atom heavier than tellurium, r²SCAN's split-off energies were typically 5% under the measured ones (in Carrier and Wei, arXiv:cond-mat/0403409), while its gaps are usually too narrow, and its spin splittings have had only one test against measurement (Sakano et al., arXiv:1205.3005)."}, "notes": ["The bands, and so the gap, were made self-consistent with spin–orbit coupling, with no atom moved.", "The crystal has an inversion, which with time reversal keeps every level twofold, so no band's spins are split.", "The remaining notes are on the crystal's structure and ground state.", "r²SCAN puts Cu's and Ag's filled d levels too high, so such a compound's gap is typically 0.6 to 1.1 eV too narrow, and can close."], "caution": "Some of these results are doubtful; see the notes after them.", "structure": {"origin_choice": 2, "cell": {"a": 3.973, "c": 8.843}, "sites": [["Th", "2c", 0.25, 0.25, 0.3467], ["Ag", "2a", 0.75, 0.25, 0], ["P", "2c", 0.25, 0.25, 0.7989], ["O", "2b", 0.75, 0.25, 0.5]], "relaxed_in": "r²SCAN", "starting_structure": "a calculated one from the Materials Project"}, "values": {"r²SCAN_gap_without_the_coupling_eV": 0.17, "r²SCAN_gap_with_the_coupling_eV": 0.09, "valence_top_at": "Γ", "conduction_bottom_at": "Z", "valence_spin_splitting_meV": 0, "valence_spin_splitting_coefficient_α_eV_Å": 0, "conduction_spin_splitting_meV": 0, "conduction_spin_splitting_coefficient_α_eV_Å": 0}, "ground_state": {"method": "r²SCAN", "program": "dft", "energy_above_hull_meV_per_atom": 0, "magnetic_order": "none"}, "notes_on_the_results": {"notes": ["In so narrow a gap the coupling may have inverted the bands, which this calculation doesn't check.", "Without the coupling, neither edge is a threefold level that lies clear of the other bands, so no split-off energy is given."]}, "run_times": {"this_property": ["r²SCAN+SOC single point with band energies (8 atoms, 100 k-points, with a search for the band edges over many further k-points): 10 s on 16 vCPUs (AMD EPYC)."]}}